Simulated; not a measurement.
{"title": "On fluorinated anatase TiO₂(101), with 10.3 F per nm², one Ti atom takes 1 HCOO in exchange for the surface's halide", "sort": "ligand exchange", "process": "A model of a step in thermal atomic layer etching. Materials and reagents are varied systematically, so this pair needn't be a known or workable etch.", "surface": "fluorinated anatase TiO₂(101), with 10.3 F per nm². The reacting atom is one of the top Ti atoms, chosen for its bonds to F. It starts with 4 O and 2 F as neighbours, of which 1 F is terminal.", "notation": "Each energy is that of its equation's right side less the left, so it's negative where energy is released. What isn't in square brackets is a gas.", "series": [{"series": "On fluorides and fluorinated surfaces, a metal atom takes 1 HCOO in exchange for the surface's halide", "what_changes": "the surface", "here": "fluorinated anatase TiO₂(101), with 10.3 F per nm²"}, {"series": "On fluorinated anatase TiO₂(101), with 10.3 F per nm², one Ti atom takes 1 of an anionic ligand in exchange for the surface's halide", "what_changes": "the ligand", "here": "HCOO"}, {"series": "On fluorinated anatase TiO₂(101), with 10.3 F per nm², one Ti atom takes one HCOO after another", "what_changes": "their number", "here": 1}], "method": {"slab": "The slab was cut from the bulk crystal, with 4 corrugated layers, of which the lowest is held. Some of the top layer's O were each exchanged for two F, at places that were sought with the learned potential PET-MAD and ranked in r²SCAN+rVV10. Its back has the same ending, which is held too. For this record DFT relaxed all but the 42 held atoms of the slab's 156 (Ti₄₈O₈₄F₂₄), in a periodic cell of 11.33 by 10.25 Å at 90° (1.16 nm²) that is 35 Å high.", "dft": "Plane-wave PAW DFT in our DFT code, with a cutoff of 570 eV (around which the plane waves fade out), a 2×2 mesh of k-points shifted from Γ by 0.5 and 0.5 of a step, Gaussian smearing of 0.02 eV and a dipole correction. Each gas is one molecule in a box, at the same cutoff. Structures were converged on r²SCAN+rVV10's own forces, to 0.03 eV/Å unless a doubt says otherwise, by our optimiser, in which a learned potential only chooses the next point. Each energy is then a single point with a search for lower electronic states, magnetic ones included. The values in HSE06-D3(BJ), rev-vdW-DF2, RPBE and ωB97M-V are such single points on r²SCAN+rVV10's structures, and not those methods' own minima or saddles. RPBE has no dispersion term, so can put a state that dispersion binds, as it does a large adsorbed molecule, far too high.", "search": "Each changed surface was searched with the potential PET-MAD-S 1.6, learned from r²SCAN without spin, with D3(BJ) added, in 144 to 576 relaxations from random starts, short hot dynamics, ligands placed anew and hops of anions. Only forms in which every ligand is whole and bonded to the reacting atom, and no other metal atom has moved by over 1.6 Å, were counted. Those counts include a deeper search, from new starts and with more moves of anions, for the surface without its Ti atom and 4 F. The vacancy was also searched without the limit on moves, which found nothing over 0.1 eV below the given form. More starts were then made from these states' forms and their relatives' (with other ligands, or more or fewer, on this slab or a like one), and most were first relaxed and ranked with a second learned potential. Such a start led DFT to the given form of [the surface without its Ti atom and 4 F]. This record's counts and times leave out that ranking, and the starts that weren't kept. Molecules' shapes and spins were searched with the learned potential OrbMol-v2. DFT relaxed the lowest one or few of each, and its own lowest is given. A lower form may exist."}, "known_errors": ["This sort missed our check against the temperatures at which chlorosilanes and TiCl₄ begin to etch fluoride powders, which tests only an order. Over 17 cases, the energy of an atom's whole removal from one flat face in r²SCAN+rVV10 put 28 of 38 like pairs (74%) in the measured order, where the mark was 75% and chance gives 50%. Those cases rest on seven slabs, and no other ligand or sort of surface was tested.", "A search with twice the effort and another seed led DFT to a form of one of the changed surfaces over 0.1 eV lower in 11 of 46 repeated cases (by up to 1.33 eV). Those repeats were made without any deeper search. On halides, slabs with 1.5 to 2.1 times the atoms changed 12 cases' energies by 0.076 eV on average (2.1% of their mean size), and by at most 0.22. VASP, on the same structures and where it found the same total moments, changed 26 cases' energies by 0.035 eV on average (1.3% of their mean size), and by at most 0.18. A finer k-mesh changed 24 cases' energies by 0.007 eV on average (0.2% of their mean size), and by at most 0.08.", "With two or more ligands on the atom, one search alone can miss a far lower form. ", "Molecules and crystals passed our check of the changes between like cases, against measured or tabulated enthalpies, which include the vibrations that these energies lack. r²SCAN+rVV10's mean errors, with their shares of the enthalpies' mean size, were 0.17 eV (5%) for 19 sublimations of halides, 0.10 eV (9%) for 13 gaseous dimers and adducts, 0.31 eV (33%) for 9 gas reactions that each exchange two to four F for Cl (half of it from InF₃ alone) and 0.33 eV (35%) for 4 reactions that form gaseous acetylacetonates. In the first two groups its values mostly lie above the enthalpies. On r²SCAN+rVV10's structures the four shares were 4, 8, 50 and 52% in HSE06-D3(BJ); 11, 10, 39 and 46% in rev-vdW-DF2; 43, 42, 41 and 53% in RPBE; 4, 5, 35 and 24% in ωB97M-V.", "Energies are electronic ones, extrapolated to no smearing, with no zero-point, thermal or entropy terms and no spin–orbit coupling. They hold for this slab and coverage, and the slab's size wasn't varied for this case.", "These are differences between minima. No barrier was calculated, nor any decomposition of the ligands, and each gas is the one written molecule, though some would condense or form larger ones."], "values": [{"quantity": "energy to take up the last ligand from its acid", "definition": "[the starting surface] + HCOOH → [the surface with 1 HCOO on its Ti atom and 1 F fewer] + HF", "eV": {"r²SCAN+rVV10": 0.45, "HSE06-D3(BJ)": 0.4, "rev-vdW-DF2": 0.47, "RPBE": 0.88, "ωB97M-V": 0.41}, "agreement": "The 4 methods with dispersion agree on the sign, and span 0.07 eV, or 16% of r²SCAN+rVV10's value. RPBE, without dispersion, has the same sign as r²SCAN+rVV10."}, {"quantity": "energy for the atom to leave with its ligands", "definition": "[the surface with 1 HCOO on its Ti atom and 1 F fewer] → [the surface without its Ti atom and 4 F] + TiF₃(HCOO)", "eV": {"r²SCAN+rVV10": 3.46, "HSE06-D3(BJ)": 3.59, "rev-vdW-DF2": 2.79, "RPBE": 0.86, "ωB97M-V": 3.51}, "agreement": "The 4 methods with dispersion agree on the sign, and span 0.80 eV, or 23% of r²SCAN+rVV10's value. RPBE, without dispersion, has the same sign as r²SCAN+rVV10."}, {"quantity": "energy for the atom to leave as its plain halide", "definition": "[the starting surface] → [the surface without its Ti atom and 4 F] + TiF₄", "eV": {"r²SCAN+rVV10": 3.5, "HSE06-D3(BJ)": 3.53, "rev-vdW-DF2": 2.78, "RPBE": 1.11, "ωB97M-V": 3.47}, "agreement": "The 4 methods with dispersion agree on the sign, and span 0.75 eV, or 21% of r²SCAN+rVV10's value. RPBE, without dispersion, has the same sign as r²SCAN+rVV10."}, {"quantity": "energy of the whole removal from this site", "definition": "[the starting surface] + HCOOH → [the surface without its Ti atom and 4 F] + TiF₃(HCOO) + HF", "eV": {"r²SCAN+rVV10": 3.91, "HSE06-D3(BJ)": 3.98, "rev-vdW-DF2": 3.26, "RPBE": 1.74, "ωB97M-V": 3.92}, "agreement": "The 4 methods with dispersion agree on the sign, and span 0.72 eV, or 18% of r²SCAN+rVV10's value. RPBE, without dispersion, has the same sign as r²SCAN+rVV10."}], "notes": ["Around the vacancy, 1 of the surface's own O has changed site. That state's energy includes this, on which the methods can differ much."], "states": {"about": "All of these are r²SCAN+rVV10's, unless a key names another method. An atom's number is its place in the cell, and a bonded neighbour is any atom within about 1.3 times the sum of the covalent radii. A slab's gap and edges are those of the whole thin slab at its k-points, surface states and underside included, so they aren't the material's own. Those points omit Γ, so they can overstate even the slab's gap, and serve only to compare states. Where a molecule has no bound empty level, its LUMO is a state of its box. The dipole is the whole cell's, and is positive where its positive end is on top. Numbers differ from state to state. Positions are those of the reacting atom, its ligands and their bonded neighbours, or of the atoms around a vacancy, with the vacuum along +z.", "each": [{"state": "the starting surface", "formula": "Ti₄₈O₈₄F₂₄", "bonded_neighbours_Å": {"Ti144": "F156 1.75, F150 1.99, O138 1.93, O137 1.93, O131 1.97, O118 2.07"}, "bonds_that_tie_it_to_the_surface_Å": {"Ti144": [1.93, 1.93, 1.97, 1.99, 2.07]}, "bader_charges_e": {"Ti144": 2.42}, "gap_eV": {"r²SCAN+rVV10": 2.98, "HSE06-D3(BJ)": 4.13}, "band_edges_from_the_vacuum_eV": {"r²SCAN+rVV10": {"highest_filled": -9.61, "lowest_empty": -6.63}, "HSE06-D3(BJ)": {"highest_filled": -10.48, "lowest_empty": -6.35}}, "dipole_e_Å": -0.02, "positions_Å": "O118 7.54 7.32 17.61; O131 7.54 4.38 18.50; O137 9.43 5.88 19.04; O138 5.65 5.88 19.03; Ti144 7.54 6.17 19.33; F150 7.54 8.07 19.91; F156 7.54 5.75 21.02"}, {"state": "the surface with 1 HCOO on its Ti atom and 1 F fewer", "formula": "Ti₄₈CHO₈₆F₂₃", "other_starts_relaxed_by_dft_lie_higher_by_eV": [0.06, 0.11, 0.13], "bonded_neighbours_Å": {"Ti144": "F155 1.75, O138 1.94, O137 1.94, O131 1.99, O158 2.02, O118 2.06"}, "bonds_that_tie_it_to_the_surface_Å": {"Ti144": [1.94, 1.94, 1.99, 2.06]}, "ligands'_bonds_to_metal_atoms_Å": ["HCOO: O158–Ti124 2.05, O158–Ti144 2.02"], "rise_from_its_starting_place_Å": 0.01, "bader_charges_e": {"Ti144": 2.4, "O156": -1.15, "O158": -1.21, "sum over the ligands": -0.6}, "gap_eV": {"r²SCAN+rVV10": 2.05, "HSE06-D3(BJ)": 3.23}, "band_edges_from_the_vacuum_eV": {"r²SCAN+rVV10": {"highest_filled": -8.59, "lowest_empty": -6.54}, "HSE06-D3(BJ)": {"highest_filled": -9.5, "lowest_empty": -6.27}}, "dipole_e_Å": 0.04, "positions_Å": "O118 7.52 7.34 17.64; Ti124 7.55 9.18 18.27; O131 7.54 4.38 18.48; O137 9.43 5.87 19.05; O138 5.65 5.88 19.01; Ti144 7.54 6.17 19.34; F155 7.46 5.64 21.01; O156 8.94 7.91 21.79; C157 8.03 8.45 21.27; O158 7.59 8.08 20.00; H159 7.42 9.27 21.68"}, {"state": "HCOOH", "formula": "CH₂O₂", "bonded_neighbours_Å": {"H1": "O2 0.97"}, "bader_charges_e": {"H1": 0.59, "O4": -1.21}}, {"state": "HF", "formula": "HF", "bonded_neighbours_Å": {"H1": "F2 0.92"}, "bader_charges_e": {"H1": 0.72, "F2": -0.72}}, {"state": "the surface without its Ti atom and 4 F", "formula": "Ti₄₇O₈₄F₂₀", "other_starts_relaxed_by_dft_lie_higher_by_eV": [0.09, 0.11, 0.27], "bonded_neighbours_Å": {"F151": "Ti123 1.98, Ti141 2.00", "O138": "Ti121 1.79, Ti140 1.85", "O118": "Ti124 1.79, Ti108 1.86", "O131": "Ti123 1.77, Ti121 1.84", "Ti123": "O131 1.77, O111 1.88, O115 1.97, O130 2.08, F151 1.98, F147 1.98", "Ti124": "O114 1.78, O118 1.79, O129 1.93, O127 1.93, O135 2.14", "Ti140": "O120 1.80, O137 1.84, O138 1.85, O134 1.94, O128 2.07", "Ti141": "F148 1.76, F151 2.00, F144 2.04, O134 1.86, O130 1.89, O117 2.06"}, "gap_eV": {"r²SCAN+rVV10": 2.94, "HSE06-D3(BJ)": 4.1}, "dipole_e_Å": 0.5, "positions_Å": "O118 18.85 7.41 17.59; Ti123 9.31 3.95 18.30; Ti124 18.87 9.12 18.12; O131 7.54 3.99 18.49; O138 16.89 5.73 19.19; Ti140 15.12 6.24 19.05; Ti141 11.41 6.06 19.31; F151 9.44 5.80 19.01"}, {"state": "TiF₃(HCOO)", "formula": "TiCHO₂F₃", "bonded_neighbours_Å": {"Ti1": "F2 1.75, F3 1.75, F4 1.75, O5 2.03, O7 2.13, C6 2.42"}, "bader_charges_e": {"Ti1": 2.41, "F2": -0.6, "F3": -0.6, "F4": -0.6, "O5": -1.19, "O7": -1.21}, "homo_lumo_gap_eV": {"r²SCAN+rVV10": 4.84, "HSE06-D3(BJ)": 6.33}, "positions_Å": "Ti1 9.50 7.93 8.37; F2 10.63 8.95 9.22; F3 10.00 7.52 6.75; F4 9.62 6.40 9.22; O5 7.52 7.96 8.85; C6 7.37 9.07 8.25; O7 8.36 9.60 7.69; H8 6.38 9.55 8.22"}, {"state": "TiF₄", "formula": "TiF₄", "bonded_neighbours_Å": {"Ti1": "F4 1.75, F5 1.75, F3 1.75, F2 1.75"}, "bader_charges_e": {"Ti1": 2.42, "F5": -0.61}}]}, "run_times": ["r²SCAN+rVV10 relaxation in our DFT code, with the learned potential PET-MAD choosing the steps, 13 runs (151 to 159 atoms): 128 to 750 s each on 16 vCPUs (AMD EPYC, AMD EPYC 9755, Intel Xeon).", "r²SCAN+rVV10 single point in our DFT code, with a search for lower electronic states, 13 runs (151 to 159 atoms): 358 to 950 s each on 16 vCPUs (AMD EPYC, AMD EPYC 9755, Intel Xeon).", "search for low forms with the learned potential PET-MAD and D3(BJ), 5 runs (151 to 159 atoms): 2,845 to 4,584 s each on 16 vCPUs (AMD EPYC, Intel Xeon).", "search for low forms with the learned potential PET-MAD and D3(BJ) (156 atoms): 3,564 s on 32 vCPUs (AMD EPYC).", "rev-vdW-DF2 single point in our DFT code, with a search for lower electronic states, 4 runs (151 to 159 atoms): 239 to 424 s each on 16 vCPUs (AMD EPYC, AMD EPYC 9755, Intel Xeon).", "RPBE single point in our DFT code, with a search for lower electronic states, 4 runs (151 to 159 atoms): 280 to 372 s each on 16 vCPUs (AMD EPYC, AMD EPYC 9755, Intel Xeon).", "HSE06-D3(BJ) single point in our DFT code, with a search for lower electronic states (156 atoms): 48 s on one H200.", "ωB97M-V single point in our DFT code, with a search for lower electronic states (156 atoms): 125 s on one H200.", "HSE06-D3(BJ) single point in our DFT code, with a search for lower electronic states, 3 runs (151 to 159 atoms): 55 to 57 s each on one H100.", "ωB97M-V single point in our DFT code, with a search for lower electronic states, 3 runs (151 to 159 atoms): 136 to 143 s each on one H100.", "search for a molecule's low forms with the learned potential OrbMol-v2, 4 runs (2 to 8 atoms): 11 to 19 s each on 8 vCPUs (AMD EPYC, Intel Xeon).", "r²SCAN+rVV10 relaxation of a molecule in our DFT code, with the learned potential OrbMol-v2 choosing the steps, 4 runs (2 to 8 atoms): 12 to 64 s each on 16 vCPUs (AMD EPYC, Intel Xeon).", "r²SCAN+rVV10 single point of a molecule in our DFT code, with a search for lower electronic states, 4 runs (2 to 8 atoms): 32 to 62 s each on 8 vCPUs (AMD EPYC).", "rev-vdW-DF2 single point of a molecule in our DFT code, with a search for lower electronic states, 4 runs (2 to 8 atoms): 18 to 38 s each on 8 vCPUs (AMD EPYC).", "RPBE single point of a molecule in our DFT code, with a search for lower electronic states, 4 runs (2 to 8 atoms): 9 to 21 s each on 8 vCPUs (AMD EPYC).", "HSE06-D3(BJ) single point of a molecule in our DFT code, with a search for lower electronic states, 2 runs (2 to 5 atoms): 19 to 28 s each on 8 vCPUs (AMD EPYC).", "ωB97M-V single point of a molecule in our DFT code, with a search for lower electronic states, 2 runs (2 to 5 atoms): 66 to 72 s each on 8 vCPUs (AMD EPYC).", "HSE06-D3(BJ) single point of a molecule in our DFT code, with a search for lower electronic states (8 atoms): 12 s on one H100.", "ωB97M-V single point of a molecule in our DFT code, with a search for lower electronic states (8 atoms): 15 s on one H100.", "HSE06-D3(BJ) single point of a molecule in our DFT code, with a search for lower electronic states (5 atoms): 11 s on one H200.", "ωB97M-V single point of a molecule in our DFT code, with a search for lower electronic states (5 atoms): 10 s on one H200."]}